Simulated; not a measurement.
{"formula": "CeScO2Se", "space_group": "P4mm", "property": "effective masses", "method": {"name": "r²SCAN without spin–orbit coupling or phonons, as the bare bands' conductivity masses, averaged over each edge's carriers at 300 K", "program": "The DFT code and BoltzTraP2 26.3.1"}, "notes": ["A carrier's mass is the harmonic mean over directions.", "The distance to the next band is the least at one k-point, among the states within 0.1 eV of the edge.", "The masses are averaged over magnetic domains.", "The moments are held in their order, which a real crystal may have lost at 300 K. Another order, even of nearly the same energy, can halve or double a heavy mass.", "Values are capped at 50 mₑ. A heavier mass is only rough, and the interpolation's noise can make it far too light.", "The remaining notes are on the crystal's structure and ground state.", "r²SCAN leaves the 4f electron of trivalent Ce at the Fermi level, which can make an insulator a metal. A partly filled 4f shell has several states in r²SCAN, and a calculation can end in one that is up to 0.1 eV per atom above the lowest.", "Beside the open 4f shell of trivalent Ce, Eu or Yb, the gap in r²SCAN usually opens at the 4f levels, and was 4 to 8 times too narrow in our tests on five oxides.", "r²SCAN can choose the wrong magnetic order, or give one to a crystal that really has none."], "caution": "Some of these results are doubtful; see the notes after them.", "values": {"electron_mass_mₑ": 3.3, "electron_masses_by_direction_mₑ": {"in the ab plane": 2.3, "along c": 42}, "electron_density_of_states_mass_mₑ": 4.2, "effective_density_of_conduction_states_at_300_K_per_cm3": 2.1e+20, "distance_to_the_next_conduction_band_of_its_spin_eV": 0.01, "hole_mass_mₑ": 42, "hole_masses_by_direction_mₑ": {"in the ab plane": 29, "along c": "over 50"}, "hole_density_of_states_mass_mₑ": 23, "effective_density_of_valence_states_at_300_K_per_cm3": 2.8e+21, "distance_to_the_next_valence_band_of_its_spin_eV": 1.97}, "structure": {"cell": {"a": 3.972, "c": 6.062}, "sites": [["Ce", "1a", 0, 0, 0], ["Sc", "1b", 0.5, 0.5, 0.3299], ["O", "2c", 0.5, 0, 0.2243], ["Se", "1b", 0.5, 0.5, 0.7621]], "relaxed_in": "r²SCAN", "starting_structure": "a calculated one from the Alexandria database"}, "ground_state": {"method": "r²SCAN", "program": "dft", "energy_above_hull_meV_per_atom": 33, "magnetic_order": "antiferromagnetic", "kind_of_order_is_decided_in_this_method": false}, "notes_on_the_results": {"notes": ["Holes: 29.0 mₑ in the ab plane and over 550 along c, with a harmonic mean of 42.4. Their density-of-states mass, with all bands and valleys, is 23.3 mₑ. At the edge's own wavevector, the next band of its spin lies 1.97 eV lower. Among the states within 0.1 eV of the edge, that vertical distance is no smaller.", "The gap of these bands, 0.74 eV, is well under HSE06's, 3.21, so their edges may be other states than the real ones, or have other shapes.", "The conduction band may be cerium's 4f, which r²SCAN misplaces.", "The magnetic cell is twice as large as the crystal's primitive cell. That folds the bands, so the next band can be the same one, brought from another wavevector.", "The remaining notes are on the crystal's structure and ground state.", "The magnetic order is undecided, since the states that were compared may fill their orbitals differently."], "on_the_method": {"known_error": "We have no test on magnets or on bands as narrow as its electrons' and holes', whose masses depend strongly on the functional, and whose real carriers often hop as small polarons."}}, "run_times": {"this_property": ["r²SCAN single point with band energies, 5 runs (10 atoms, 224 k-points, spin-polarised): from 30 s (bands at 51 k-points) to 95 s (bands at 320 k-points) on 16 vCPUs (Intel Xeon), summing to 4.8 min.", "BoltzTraP2, band interpolation and Boltzmann transport (10 atoms, 10 bands, 244 irreducible k-points): 7 s on 4 vCPUs (Intel Xeon).", "Together these used 78 vCPU-minutes."]}}